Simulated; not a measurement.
{"formula": "Mn2VGa", "space_group": "Fm-3m", "property": "relaxed structure and ground state", "method": {"name": "r²SCANh", "program": "dft", "in_general": "The crystal is relaxed with density functional theory in a plane-wave PAW code, using r²SCANh, a hybrid of r²SCAN with a tenth of exact exchange, with spin. DFT starts from a learned potential's guess (PET-MAD or PET-OMat) where that lies near the starting structure, and from the starting structure too where the guess goes far. A few collinear magnetic orders are tried wherever a moment survives, and the relaxation keeps the starting symmetry unless such an order lowers it. All this is at 0 K, for perfectly ordered crystals, without zero-point energy, spin–orbit coupling, a Hubbard U or long-range dispersion forces. Here r²SCAN relaxes each crystal first and searches its magnetic orders. r²SCANh then relaxes it again on a coarser k-mesh, and its energy is corrected to the usual mesh by the change that r²SCAN shows between the two. That leaves an error of about 2 meV per atom in an insulator, and up to 20 in a metal. Where both functionals give a crystal no moments and a gap of over 0.15 eV, and r²SCAN shows that the coarser mesh displaces its structure, that is corrected in the same way.", "caveats": ["In a magnetic alloy or element, r²SCANh has several states of the d orbitals, and one of lower symmetry may lie below this one. In our tests in HSE06 one did in four of eight such metals, by 0.04 to 0.21 eV per atom."]}, "notes": ["In a magnetic alloy or element, r²SCANh has several states of the d orbitals, and one of lower symmetry may lie below this one. In our tests in HSE06 one did in four of eight such metals, by 0.04 to 0.21 eV per atom.", "r²SCANh began from r²SCAN's result, and ran on a coarser k-mesh. Its energy is corrected to the usual mesh by the change that r²SCAN shows between the two, which in a metal leaves it uncertain by 5 to 20 meV per atom."], "structure": {"cell": {"a": 6.163}, "sites": [["Mn", "8c", 0.25, 0.25, 0.25], ["V", "4a", 0, 0, 0], ["Ga", "4b", 0.5, 0.5, 0.5]], "relaxed_in": "r²SCANh", "starting_structure": "a calculated one from the Materials Project", "before_relaxation": {"space_group": "Fm-3m", "cell": {"a": 6.058}, "sites": [["Mn", "8c", 0.25, 0.25, 0.25], ["V", "4a", 0, 0, 0], ["Ga", "4b", 0.5, 0.5, 0.5]]}}, "values": {"volume_Å3_per_atom": 14.63, "density_g_per_cm3": 6.54, "band_gap_eV": 0.0, "magnetic_order": "ferrimagnetic", "net_spin_moment_μB_per_formula_unit": 5.02, "largest_atomic_spin_moment_μB": 3.83}, "notes_on_the_results": {"notes": ["Relaxed Mn₂VGa: space group Fm-3m, 4 atoms in the primitive cell, 14.63 Å³ per atom, 6.54 g/cm³", "Neighbours: Mn has 4 Ga at 2.67 Å, 4 V at 2.67 Å and 6 Mn at 3.08 Å. V has 8 Mn at 2.67 Å and 6 Ga at 3.08 Å. Ga has 8 Mn at 2.67 Å and 6 V at 3.08 Å.", "Formation energy: −0.353 eV per atom, from antiferromagnetic δ-Mn (space group Im-3m, not its usual form), bcc V (space group Im-3m) and α-Ga (space group Cmce).", "Magnetism: ferrimagnetic, with a net moment of 5.02 μB per formula unit (μ₀M = 0.999 T). Spins are opposed in all of the Mn–V pairs at 2.67 Å and in none of the Mn–Mn pairs at 3.08 Å. The moments within atomic spheres, whose radii are about 0.4 of each atom's shortest bond and so grow with it, are Mn 3.83, V −2.34, Ga −0.03 μB. This order is the lowest that a search in r²SCAN found from eight collinear starts.", "r²SCAN had relaxed the crystal to 13.85 Å³ per atom.", "Band gap (r²SCANh): none, so it is a metal."]}, "run_times": {"this_calculation": ["r²SCAN single point, 2 runs (spin-polarised): 6 s (4 atoms, 6×6×6 k-mesh) and 20 s (8 atoms, 256 k-points, light settings) on 4 vCPUs (Intel Xeon).", "r²SCAN relaxation (4 atoms, 9×9×9 k-mesh, spin-polarised, 5 steps): 11 s on 4 vCPUs (Intel Xeon).", "r²SCAN relaxation, 2 runs (spin-polarised): 6 s (4 atoms, 16×16×16 k-mesh, 5 steps) and 6 s (8 atoms, 392 k-points, 7 steps) on 16 vCPUs (AMD EPYC).", "r²SCAN single point, 10 runs (spin-polarised): from 5 s (4 atoms, 8×8×8 k-mesh, light settings) to 22 s (8 atoms, 864 k-points) on 4 vCPUs, summing to 1.8 min.", "r²SCANh single point, 2 runs (4 atoms, 432 k-points, spin-polarised): 30 to 47 s each on 16 vCPUs.", "r²SCANh relaxation (4 atoms, 432 k-points, spin-polarised, 6 steps): 3.1 min on 16 vCPUs (AMD EPYC).", "Together these used 84 vCPU-minutes."]}}